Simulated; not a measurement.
{"property": "capture of carriers at a defect's level", "host": "crystalline InGaZnO₄, with Ga and Zn ordered in rows", "formula": "InGaZnO4", "space_group": "P2/m", "defect": "Mg on a site of Zn next to a vacancy of Ga", "symbol": "Mg_Zn–v_Ga", "level": "(-2/-3)", "series": ["Capture at the levels of Mg_Zn–v_Ga in crystalline InGaZnO₄, with Ga and Zn ordered in rows", "Capture at the (-2/-3) level of Mg_Zn in crystalline InGaZnO₄, with Ga and Zn ordered in rows, alone and with a neighbouring defect", "Capture at the (-2/-3) level of v_Ga in crystalline InGaZnO₄, with Ga and Zn ordered in rows, alone and with a neighbouring defect"], "method": "Every value is calculated by DFT, and not measured, in our plane-wave PAW DFT code. Each is under its method's name: the screened hybrid HSE06; DD-r²SCAN, which is r²SCAN with a share of 1/ε∞ = 0.247 of unscreened exact exchange; the middle-range hybrid HISS; or plain r²SCAN, whose gap is too narrow. The cell has 168 sites, on r²SCAN's lattice, with one mean-value k-point and smooth cutoffs centred on 510 eV (HSE06 and HISS) and 540 eV (DD-r²SCAN and r²SCAN). Each charge's start came from a search of many sites, shapes and spins in r²SCAN and HSE06, on an earlier build. HSE06 relaxed those starts. To find two states that a downhill path joins, one charge's structure is then given the other charge and relaxed. Each method relaxed both states at those spins, and followed each along the line through the minima, with closed shells kept unpolarised. Lower electronic states were searched for at both minima's structures, and not at the other points. The points take a looser SCF tolerance than the default, which moved a test's energy by under 0.2 meV. Where the carrier leaves its orbital on the defect, the difference of the two curves is extended as a straight line. Levels have Kumagai and Oba's correction (Phys. Rev. B 89, 195205), and count from that method's own band edges. The ions beyond the cell are added, as a second vibration that a point charge displaces, to the relaxation energies, Huang–Rhys factors, light, barriers and cross-sections. Cross-sections follow Alkauskas, Yan and Van de Walle (Phys. Rev. B 90, 075202), on each method's anharmonic curves. All take HSE06's electron–phonon coupling with the bands within 26 meV of the edge, uncorrected for the cell's charge, and a point charge's Sommerfeld factor at HSE06's harmonic mean mass. That analysis is by our own code. There is no spin–orbit coupling, dispersion term, vibrational entropy or narrowing of the gap by vibrations.", "lab_check": {"result": "This kind missed most of the marks that were set before it was compared with measurements. Only its levels passed. The figures are HSE06's, mostly for Si, Ge and GaN, and no gate oxide or silicon nitride was checked.", "levels": "Passed in HSE06 and DD-r²SCAN, and missed in the other two. 55 of 57 were found, and missed by 0.13 eV on average (10% of the gap), and by up to 0.67. DD-r²SCAN's missed by 0.13, HISS's by 0.18 and r²SCAN's by 0.28. Differences within a host missed by 0.14 eV, which is 90% of their mean size, though those over 0.2 eV had the right sign in 93% of pairs. The only three in oxides (Ga₂O₃ and ZnO) were all about 0.4 eV too shallow (34 to 71% of their depth). HSE06's gaps of GaN and AlN are 8% too narrow, and the other hybrids' 5 to 16% too wide. Oxides' gaps may be further off.", "relaxation_energies": "Missed. 20 were too large by 0.17 eV on average (53% of the measured mean), as an offset and not a factor, and the other hybrids' were larger still. In GaN about 0.07 eV of that comes from how the measured ones are defined. Changes within a host were good to 28%, and those over 0.1 eV had the right sign in 96% of pairs. Ten phonon energies were 37% too low, largely as they leave out the ions beyond the cell.", "light": "Missed. All 16 energies were too low, by 0.45 eV on average (17%; DD-r²SCAN's missed by 12% and HISS's by 11%) and by up to 1.3 in ZnO, though changes over 0.2 eV within a host all had the right sign. Ten widths in GaN were within 11% on average, but their order was unreliable.", "cross_sections": "Missed badly. 30 of 44 got a value. The 16 that release under three times their relaxation energy were off by a median factor of 10, and by up to 10⁵. The other 14 were off by a median factor of about 6,000, and by up to 10¹⁰ or more, nearly all too low, as were all 7 at attractive centres.", "barriers": "Missed. The cross-sections' own had a value for only 11, which missed by 0.02 eV on average, or as much as their size. Of the 16 classical barriers on the curves, 8 were under 0.1 eV, and the rest were 0.12 to 2.3 eV. So a high barrier or a small cross-section here doesn't show that the real capture is slow."}, "known_error": "A random sample, of 69 levels of 25 defects, was repeated in HSE06 in a cell about twice as large, at one k-point. In gaps over 2 eV the levels moved by 0.3% of the gap on average, the relaxation energies by 1.5% of their mean and the barriers by 5% of theirs. In narrower gaps those were 1.3%, 7% and 27%, the last mostly in a few cases. Cross-sections typically moved under twofold, but at worst by over 10⁵ (in Ge). By the later, fuller set of those repeats, about one in nine distances between the minima, and one in seven Huang–Rhys factors, moved by 10% or more. Searching 26 crossings in all coordinates changed their barriers by about 20% of their mean, and lowered 5 by over 0.1 eV. In a small cell, VASP's HSE06 repeated 172 sums of the two relaxation energies to 0.3% of their mean in the wider gaps, and to 0.5% in the narrower. In one more it ended in another electronic state, and was 55% higher. A barrier that rests on an extended curve is rough. Searching 61 defects again, with three times the random moves, found a lower state at 7 of their 183 stable charges (4%).", "definitions": "Q is the mass-weighted distance along the straight line from the higher charge's minimum (x = 0) to the lower's (x = 1). A charge's relaxation energy is its energy at the other's structure above its own minimum. Its phonon energy is from the cell's curvature along Q about that minimum, and its Huang–Rhys factor counts the phonons in its relaxation. A barrier on the curves is the least classical energy at which the two states meet, with the carrier at its band's edge. Tunnelling or a crossing off the line can make a real activation energy far lower, and a repulsive centre's field adds to it. Marcus's is (released − λ)²/4λ, for the mean relaxation energy λ, where the two are within twofold. A capture is inverted if it releases more than the final charge's relaxation energy. Light's energies are vertical ones, between the level and that band's edge. They're given where they lie in the gap and both charges keep the carrier on the defect, and don't show that it glows. A width is at half height, for a Gaussian. It takes one vibration along the line for all those in the cell, and so is narrower than they would give wherever soft and stiff ones both take part. A cross-section is for direct capture by many phonons alone, into one final structure, and is the coefficient over √(3kT/m), with the density-of-states mass. It leaves out capture through excited or hydrogen-like states, other vibrations, Auger capture and light, so a real one can be far larger. The carrier is taken to be in its band, though many oxides trap holes by themselves. A host's atom between the sites, with an empty site beside it, has sometimes just swung aside by about 1 Å, with its bonds whole. A small v is a vacancy.", "notes_with_values_in_HSE06_unless_they_name_another_method": ["Some of these results are doubtful; see the notes after them."], "band_gap_eV": {"HSE06": 3.02, "DD-r²SCAN": 4.08, "HISS": 4.04, "r²SCAN": 1.79}, "level_above_valence_band_eV": {"HSE06": 1.66, "DD-r²SCAN": 2.34, "HISS": 2.24, "r²SCAN": 0.95}, "distance_between_the_minima_u½Å": {"HSE06": 3.32, "DD-r²SCAN": 3.68, "HISS": 3.92, "r²SCAN": 1.2}, "longest_move_of_an_atom_Å": {"HSE06": 0.18, "DD-r²SCAN": 0.19, "HISS": 0.2, "r²SCAN": 0.06}, "part_of_each_relaxation_energy_from_ions_beyond_the_cell_eV": 0.26, "states": [{"charge": -2, "net_spin_μB": 1, "structure_in_HSE06": "One Mg lies on a 5-fold site of Zn, with 5 O at 1.96 to 2.08 Å. A 5-fold site of Ga is empty, 3.08 Å from the Mg.", "relaxation_energy_eV": {"HSE06": 0.85, "DD-r²SCAN": 1.16, "HISS": 1.28, "r²SCAN": 0.41}, "phonon_energy_meV": {"HSE06": 23, "DD-r²SCAN": 22, "HISS": 22, "r²SCAN": 30}, "Huang_Rhys_factor": {"HSE06": 29.0, "DD-r²SCAN": 44.0, "HISS": 50.0, "r²SCAN": 8.6}}, {"charge": -3, "net_spin_μB": 0, "structure_in_HSE06": "One Mg lies on a 5-fold site of Zn, with 5 O at 1.97 to 2.07 Å. A 5-fold site of Ga is empty, 3.08 Å from the Mg. Of the host's other atoms, these have drawn together: In–O from 3.38 to 2.43 Å.", "relaxation_energy_eV": {"HSE06": 1.27, "DD-r²SCAN": 1.4, "HISS": 1.49, "r²SCAN": 0.45}, "phonon_energy_meV": {"HSE06": 31, "DD-r²SCAN": 30, "HISS": 30, "r²SCAN": 33}, "Huang_Rhys_factor": {"HSE06": 36.0, "DD-r²SCAN": 41.0, "HISS": 45.0, "r²SCAN": 9.5}}], "electron_capture": {"reaction": "Mg_Zn–v_Ga(-2) + e⁻ → Mg_Zn–v_Ga(-3)", "centre": "repulsive", "energy_released_eV": {"HSE06": 1.36, "DD-r²SCAN": 1.74, "HISS": 1.8, "r²SCAN": 0.84}, "barrier_on_the_curves_eV": {"HSE06": 0.0, "DD-r²SCAN": 0.02, "HISS": 0.02, "r²SCAN": 0.08}, "Marcus's_barrier_eV": {"HSE06": 0.02, "DD-r²SCAN": 0.04, "HISS": 0.03, "r²SCAN": 0.1}, "emitted_light_eV": {"HSE06": 0.08, "DD-r²SCAN": 0.35, "HISS": 0.31, "r²SCAN": 0.39}, "absorbed_light_that_frees_the_carrier_eV": {"HSE06": 2.21, "DD-r²SCAN": 2.9, "HISS": 3.08, "r²SCAN": 1.25}, "no_cross_section": "No usable electron–phonon coupling was obtained."}, "hole_capture": {"reaction": "Mg_Zn–v_Ga(-3) + h⁺ → Mg_Zn–v_Ga(-2)", "centre": "attractive", "energy_released_eV": {"HSE06": 1.66, "DD-r²SCAN": 2.34, "HISS": 2.24, "r²SCAN": 0.95}, "barrier_rests_on_an_extended_curve_in": "HSE06, DD-r²SCAN, HISS and r²SCAN", "Marcus's_barrier_eV": {"HSE06": 0.09, "DD-r²SCAN": 0.22, "HISS": 0.13, "r²SCAN": 0.16}, "emitted_light_eV": {"HSE06": 0.81, "DD-r²SCAN": 1.18, "HISS": 0.96, "r²SCAN": 0.54}, "its_width_at_0_K_eV": {"DD-r²SCAN": 0.44, "HISS": 0.47, "r²SCAN": 0.35}, "absorbed_light_that_frees_the_carrier_eV": {"HSE06": 2.94, "DD-r²SCAN": 3.74, "HISS": 3.73, "r²SCAN": 1.4}, "doubts_on_the_cross_section": "The coupling along the line is very weak, as it is where symmetry forbids it, so other vibrations, or a band just past the edge, may carry the capture. An attractive centre often captures much faster through its hydrogen-like states.", "direct_multiphonon_cross_section_at_300_K_cm²": {"HSE06": 4.7e-16, "DD-r²SCAN": 7.9e-19, "HISS": 5.8e-17, "r²SCAN": 1.1e-16}, "its_range_among_the_hybrids_in_decades": 2.8, "in_HSE06": {"coupling_eV_per_u½Å": 0.0033, "coupling_taken_at": "Mg_Zn–v_Ga(-2)", "Sommerfeld_factor_at_300_K": 53.0, "coefficient_at_300_K_cm³_per_s": 3.8e-09, "cross_section_cm²": {"150 K": 3.9e-16, "450 K": 6.8e-16}, "its_activation_energy_near_300_K_eV": 0.02}}, "agreement_between_methods": {"the_level_lies": {"in the gap's upper half": "HSE06, DD-r²SCAN, HISS and r²SCAN"}, "the_lower_barrier_on_the_curves_is": {"the electron's": "HSE06, DD-r²SCAN, HISS and r²SCAN"}, "the_electron's_capture_is": {"inverted": "HSE06, DD-r²SCAN, HISS and r²SCAN"}, "the_hole's_capture_is": {"inverted": "HSE06, DD-r²SCAN, HISS and r²SCAN"}, "range_of_λ_among_the_hybrids_as_percent_of_its_mean": 26}, "atoms_in_HSE06": {"orbital_that_takes_the_carrier": "By Löwdin's projections at x = 0.5 and one k-point, which can make like atoms differ, it has 74% on O5 (mostly p), and 2% on the half of the atoms that is furthest from the defect.", "bonds_and_near_distances_that_change_most_Å_from_-2_to_-3": ["Ga1–O5 2.155 → 1.873", "In1–O1 2.659 → 2.428", "O5–O7 3.218 → 3.365", "In1–O13 2.328 → 2.443", "Ga1–O11 1.928 → 2.037", "O1–O7 4.723 → 4.817", "Zn1–O5 1.972 → 1.880", "O5–Zn2 1.970 → 1.879", "O1–O3 3.102 → 3.168"], "shortest_distances_between_a_vacancy's_neighbours_Å": ["O–O 2.97 → 2.98 (2.61 in the perfect crystal)", "O–O 3.10 → 3.17 (2.72 in the perfect crystal)", "O–O 3.15 → 3.21 (2.72 in the perfect crystal)", "O–O 3.22 → 3.36 (2.91 in the perfect crystal)", "O–O 3.29 → 3.31 (2.85 in the perfect crystal)", "O–O 3.34 → 3.36 (2.85 in the perfect crystal)"], "columns": "atom | place at x = 0, in Å from the defect's middle | move to x = 1, in Å | moments at x = 0 and 1, in μB | Bader charges likewise", "nearest_atoms": ["Mg1 | -0.01 -0.97 -1.20 | 0.01 0.00 0.00 | 0.00 0.00 | 1.75 1.75", "O1 | 0.07 0.97 -1.41 | 0.01 0.01 -0.08 | 0.00 0.00 | -1.41 -1.41", "O2 | 1.75 -1.90 -1.17 | 0.01 -0.01 0.00 | 0.00 0.00 | -1.42 -1.42", "O3 | 0.06 -1.22 0.79 | 0.00 -0.02 -0.01 | 0.00 0.00 | -1.38 -1.39", "O4 | -1.79 -1.95 -1.18 | 0.00 0.00 0.00 | 0.00 0.00 | -1.41 -1.41", "O5 | 1.77 1.98 0.81 | 0.05 0.03 -0.10 | 0.83 0.00 | -0.77 -1.30", "O6 | -0.06 -1.05 -3.28 | 0.00 -0.03 0.01 | 0.00 0.00 | -1.36 -1.36", "O7 | 0.02 0.97 3.31 | -0.03 -0.01 0.01 | 0.02 0.00 | -1.26 -1.27", "O8 | -1.84 2.08 0.83 | -0.01 0.01 -0.01 | 0.00 0.00 | -1.31 -1.31", "Ga1 | 1.62 1.89 -1.34 | 0.03 0.02 0.18 | 0.01 0.00 | 1.98 1.99", "Zn1 | 1.62 3.88 1.32 | 0.01 -0.09 -0.04 | 0.02 0.00 | 1.36 1.34", "Zn2 | 3.34 0.89 1.31 | -0.08 0.05 -0.04 | 0.02 0.00 | 1.36 1.34", "In1 | -0.02 0.94 -4.07 | 0.04 0.02 0.15 | 0.00 0.00 | 1.98 1.98", "O9 | 1.60 3.78 -1.04 | -0.03 0.09 -0.10 | 0.04 0.00 | -1.33 -1.35", "O10 | -1.76 1.91 -3.27 | -0.02 0.02 0.01 | 0.00 0.00 | -1.30 -1.30", "O11 | 1.76 1.98 -3.26 | 0.04 0.02 0.07 | 0.00 0.00 | -1.34 -1.32", "O12 | -1.60 3.92 -1.07 | 0.00 0.02 0.01 | 0.00 0.00 | -1.35 -1.35", "O13 | -1.68 -0.01 -5.40 | 0.00 0.00 0.02 | 0.00 0.00 | -1.34 -1.34"]}, "curves_in_HSE06": {"columns": "x | Q in u½Å | the cell's energy in eV above its own minimum, of Mg_Zn–v_Ga(-2) | of Mg_Zn–v_Ga(-3). Brackets mark a point that the curve leaves out, as one charge's electrons are changing their state there or before it, and a dash one that wasn't obtained.", "points": ["-2.00 | -6.64 | 2.615 | (6.296)", "-1.47 | -4.88 | 1.403 | 4.662", "-0.95 | -3.15 | 0.592 | 3.198", "-0.45 | -1.48 | 0.133 | 1.932", "0.00 | 0.00 | 0.000 | 1.013", "0.25 | 0.83 | 0.044 | 0.602", "0.50 | 1.66 | 0.177 | 0.284", "0.75 | 2.49 | 0.396 | 0.076", "1.00 | 3.32 | (0.589) | 0.000", "1.35 | 4.48 | (0.827) | 0.170", "1.64 | 5.45 | (1.321) | 0.634", "1.92 | 6.38 | (2.151) | 1.439", "2.19 | 7.26 | – | 2.649"]}, "host_crystal": {"primitive_cell_Å": ["6.6346 0.0248 0.0275", "-1.6479 2.8543 0.0000", "1.6985 0.9806 8.6074"], "supercell_matrix": [[-2, -3, 1], [0, 3, -1], [-1, -3, -1]], "nearest_image_Å": 13.2, "means_over_directions_in_r²SCAN": {"optical_permittivity": 4.05, "static_permittivity": 11.9, "mean_longitudinal_optical_phonon_meV": 70}, "masses_of_one_band_and_valley_in_HSE06": {"electron": {"density_of_states": 0.25, "harmonic_mean": 0.25}, "hole": {"density_of_states": 2.1, "harmonic_mean": 1.7}}}, "notes_on_the_results": {"notes_with_values_in_HSE06_unless_they_name_another_method": ["Mg_Zn–v_Ga(-2) is never the lowest charge (a negative U), by at least 0.02 eV: 0 and -3 are equal at 1.68 eV from the valence band's edge.", "When the lowest Mg_Zn–v_Ga(-3) was given a hole, it relaxed to a state 0.11 eV above the lowest Mg_Zn–v_Ga(-2).", "In HSE06 the carrier changes its orbital on the defect between the minima. The curves keep to one orbital, so barriers beyond that change are less sure."]}, "run_times": ["HSE06 relaxation and search for lower electronic states in our DFT code, 4 runs (167 atoms): 23 to 50 s each on one H100.", "HSE06 in our DFT code: both charges' relaxations, the points of both curves, and the searches for lower electronic states (167 atoms): 237 s on one H100.", "HSE06 relaxation of the perfect supercell, and band edges in the primitive cell, in our DFT code (168 atoms): 20 s on one H200.", "HSE06 electron–phonon couplings with the band edges in our DFT code (167 atoms): 171 s on one H100.", "DD-r²SCAN in our DFT code: both charges' relaxations, the points of both curves, and the searches for lower electronic states (167 atoms): 376 s on one H100.", "DD-r²SCAN relaxation of the perfect supercell, and band edges in the primitive cell, in our DFT code (168 atoms): 27 s on one H200.", "HISS in our DFT code: both charges' relaxations, the points of both curves, and the searches for lower electronic states (167 atoms): 328 s on one H100.", "HISS relaxation of the perfect supercell, and band edges in the primitive cell, in our DFT code (168 atoms): 41 s on one H200.", "r²SCAN in our DFT code: both charges' relaxations, the points of both curves, and the searches for lower electronic states (167 atoms): 1,152 s on 32 vCPUs (AMD EPYC 9755).", "r²SCAN relaxation of the perfect supercell, and band edges in the primitive cell, in our DFT code (168 atoms): 18 s on 32 vCPUs (AMD EPYC)."]}